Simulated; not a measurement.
{"series": "GaN with 8 Ca on cation sites and 4 X on cation sites, in a cell of 48 formula units, stress-free", "what_changes": "the element X", "about": "These values are gathered from the members' own records, and the series may have further members that aren't given here. A pair of members is compared in the methods that have both. The methods disagree on it if two put it in opposite orders, each by more than any stated margin, and it's otherwise too close to tell if one is within that margin. Signs are counted likewise. A percentage is null where the mean size is within the margin. Agreement between methods doesn't show that they're right.", "quantities": [{"quantity": "the rock salt phase's energy over the wurtzite phase's, in meV per formula unit", "methods_and_checks": ["DFT, from structures that the learned potential PET-MAD proposed. Each semilocal functional has its own relaxations, and any other method is a single point on those of r²SCAN+rVV10. Rock salt's cations are always quasi-random. The nearest checks against measurements follow, for r²SCAN+rVV10. The dopant's share past which rock salt is lower than wurtzite, against where it first appears in films: 33% off on 4 values (mark 25%). This missed our marks. It's 49% against 35 to 40% in AlScN, 37% against 58% in ZnMgO, and 19% against 30% in AlCrN."], "members": [{"member": "Nb", "note": "Its own record lists a doubt. In r²SCAN, the rock salt phase distorted past our own limit of 0.40 Å rms.", "r²SCAN+rVV10": 467.3, "PBEsol": 438.1, "LDA": 438.7, "HSE06": 523.5}, {"member": "Ta", "r²SCAN+rVV10": 455.3, "r²SCAN": 494.8, "PBEsol": 428.6, "LDA": 431.0, "HSE06": 509.3}], "agreement": {"margin": 2.0, "all methods": {"on_each_member's_sign": {"agree": 2, "disagree": 0}, "on_each_pair's_order": {"agree": 1, "disagree": 0}}, "PBEsol against r²SCAN+rVV10": {"on_each_member's_sign": {"agree": 2, "disagree": 0}, "on_each_pair's_order": {"agree": 1, "disagree": 0}, "mean_difference": -27.9, "mean_absolute_difference_as_percent_of_the_mean_size": 6.1, "mean_absolute_difference_in_changes_between_members_as_percent_of_their_mean_size": 20.8}, "LDA against r²SCAN+rVV10": {"on_each_member's_sign": {"agree": 2, "disagree": 0}, "on_each_pair's_order": {"agree": 1, "disagree": 0}, "mean_difference": -26.5, "mean_absolute_difference_as_percent_of_the_mean_size": 5.7, "mean_absolute_difference_in_changes_between_members_as_percent_of_their_mean_size": 35.8}, "HSE06 against r²SCAN+rVV10": {"on_each_member's_sign": {"agree": 2, "disagree": 0}, "on_each_pair's_order": {"agree": 1, "disagree": 0}, "mean_difference": 55.1, "mean_absolute_difference_as_percent_of_the_mean_size": 11.9, "mean_absolute_difference_in_changes_between_members_as_percent_of_their_mean_size": 18.3}}}, {"quantity": "the wurtzite phase's gap, in eV", "methods_and_checks": ["DFT, from structures that the learned potential PET-MAD proposed. Each semilocal functional has its own relaxations, and any other method is a single point on those of r²SCAN+rVV10. The gap counts a defect's level. The nearest checks against measurements follow. The HSE06 gap, against AlScN, AlBN, AlYN and ZnMgO films: 12% off on 13 values (mark 10%); the changes are 39% off; 7 of 8 go the right way. This missed our marks."], "members": [{"member": "Nb", "r²SCAN+rVV10": 1.63, "r²SCAN": 1.65, "PBEsol": 1.29, "LDA": 1.34, "HSE06": 2.47}, {"member": "Ta", "r²SCAN+rVV10": 1.68, "r²SCAN": 1.69, "PBEsol": 1.28, "LDA": 1.43, "HSE06": 2.55}], "agreement": {"margin": 0.03, "all methods": {"on_each_member's_sign": {"agree": 2, "disagree": 0}, "on_each_pair's_order": {"agree": 0, "disagree": 0, "too_close_to_tell": 1}}, "r²SCAN against r²SCAN+rVV10": {"on_each_member's_sign": {"agree": 2, "disagree": 0}, "on_each_pair's_order": {"agree": 1, "disagree": 0}, "mean_difference": 0.015, "mean_absolute_difference_as_percent_of_the_mean_size": 0.9, "mean_absolute_difference_in_changes_between_members_as_percent_of_their_mean_size": 20.0}, "PBEsol against r²SCAN+rVV10": {"on_each_member's_sign": {"agree": 2, "disagree": 0}, "on_each_pair's_order": {"agree": 0, "disagree": 0, "too_close_to_tell": 1}, "mean_difference": -0.37, "mean_absolute_difference_as_percent_of_the_mean_size": 22.4, "mean_absolute_difference_in_changes_between_members_as_percent_of_their_mean_size": 120.0}, "LDA against r²SCAN+rVV10": {"on_each_member's_sign": {"agree": 2, "disagree": 0}, "on_each_pair's_order": {"agree": 1, "disagree": 0}, "mean_difference": -0.27, "mean_absolute_difference_as_percent_of_the_mean_size": 16.3, "mean_absolute_difference_in_changes_between_members_as_percent_of_their_mean_size": 80.0}, "HSE06 against r²SCAN+rVV10": {"on_each_member's_sign": {"agree": 2, "disagree": 0}, "on_each_pair's_order": {"agree": 1, "disagree": 0}, "mean_difference": 0.855, "mean_absolute_difference_as_percent_of_the_mean_size": 51.7, "mean_absolute_difference_in_changes_between_members_as_percent_of_their_mean_size": 60.0}}}, {"quantity": "the barrier to uniform reversal by the layered hexagonal structure, in meV per formula unit", "methods_and_checks": ["DFT, from structures that the learned potential PET-MAD proposed. Each semilocal functional has its own relaxations, and any other method is a single point on those of r²SCAN+rVV10. A barrier is its top over the starting state, so it leaves out the larger climb from any lower structure on the way. Barriers have no measured values. The nearest checks against measurements follow, for r²SCAN+rVV10. The steepest slope of a uniform reversal's energy against its polarisation, in stress-free cells, against alloy films' coercive fields: 4.0 times as large on 9 values (mark 50%). This missed our marks. In clamped AlScN it's 6 times. Films switch by nuclei and moving walls. That slope's relative changes, against those of coercive fields: the changes are 39% off; 12 of 14 go the right way. This met our marks."], "members": [{"member": "Nb", "r²SCAN+rVV10": 320.8, "r²SCAN": 331.1, "PBEsol": 294.3, "LDA": 297.3, "HSE06": 333.6}, {"member": "Ta", "r²SCAN+rVV10": 321.7, "r²SCAN": 332.4, "PBEsol": 295.7, "LDA": 299.3, "HSE06": 333.4}], "agreement": {"margin": 2.0, "all methods": {"on_each_member's_sign": {"agree": 2, "disagree": 0}, "on_each_pair's_order": {"agree": 0, "disagree": 0, "too_close_to_tell": 1}}, "r²SCAN against r²SCAN+rVV10": {"on_each_member's_sign": {"agree": 2, "disagree": 0}, "on_each_pair's_order": {"agree": 0, "disagree": 0, "too_close_to_tell": 1}, "mean_difference": 10.5, "mean_absolute_difference_as_percent_of_the_mean_size": 3.3, "mean_absolute_difference_in_changes_between_members_as_percent_of_their_mean_size": null}, "PBEsol against r²SCAN+rVV10": {"on_each_member's_sign": {"agree": 2, "disagree": 0}, "on_each_pair's_order": {"agree": 0, "disagree": 0, "too_close_to_tell": 1}, "mean_difference": -26.2, "mean_absolute_difference_as_percent_of_the_mean_size": 8.2, "mean_absolute_difference_in_changes_between_members_as_percent_of_their_mean_size": null}, "LDA against r²SCAN+rVV10": {"on_each_member's_sign": {"agree": 2, "disagree": 0}, "on_each_pair's_order": {"agree": 0, "disagree": 0, "too_close_to_tell": 1}, "mean_difference": -22.9, "mean_absolute_difference_as_percent_of_the_mean_size": 7.1, "mean_absolute_difference_in_changes_between_members_as_percent_of_their_mean_size": null}, "HSE06 against r²SCAN+rVV10": {"on_each_member's_sign": {"agree": 2, "disagree": 0}, "on_each_pair's_order": {"agree": 0, "disagree": 0, "too_close_to_tell": 1}, "mean_difference": 12.2, "mean_absolute_difference_as_percent_of_the_mean_size": 3.8, "mean_absolute_difference_in_changes_between_members_as_percent_of_their_mean_size": null}}}, {"quantity": "the barrier on the lowest free path found, in meV per formula unit", "methods_and_checks": ["DFT, from structures that the learned potential PET-MAD proposed. Each semilocal functional has its own relaxations, and any other method is a single point on those of r²SCAN+rVV10. A barrier is its top over the starting state, so it leaves out the larger climb from any lower structure on the way. On a free path the rows of atoms needn't reverse in step, so its barrier depends on the cell's size. The main method is r²SCAN+rVV10. The other methods have only the saddle that is highest in the main one. Barriers have no measured values. The nearest checks against measurements follow, for r²SCAN+rVV10. The steepest slope of a uniform reversal's energy against its polarisation, in stress-free cells, against alloy films' coercive fields: 4.0 times as large on 9 values (mark 50%). This missed our marks. In clamped AlScN it's 6 times. Films switch by nuclei and moving walls. That slope's relative changes, against those of coercive fields: the changes are 39% off; 12 of 14 go the right way. This met our marks."], "members": [{"member": "Nb", "r²SCAN+rVV10": 85.1, "r²SCAN": 80.7, "PBEsol": 79.2, "LDA": 84.7, "HSE06": 79.5}, {"member": "Ta", "r²SCAN+rVV10": 83.6, "r²SCAN": 79.3, "PBEsol": 78.0, "LDA": 83.5, "HSE06": 78.3}], "agreement": {"margin": 2.0, "all methods": {"on_each_member's_sign": {"agree": 2, "disagree": 0}, "on_each_pair's_order": {"agree": 0, "disagree": 0, "too_close_to_tell": 1}}, "r²SCAN against r²SCAN+rVV10": {"on_each_member's_sign": {"agree": 2, "disagree": 0}, "on_each_pair's_order": {"agree": 0, "disagree": 0, "too_close_to_tell": 1}, "mean_difference": -4.35, "mean_absolute_difference_as_percent_of_the_mean_size": 5.2, "mean_absolute_difference_in_changes_between_members_as_percent_of_their_mean_size": null}, "PBEsol against r²SCAN+rVV10": {"on_each_member's_sign": {"agree": 2, "disagree": 0}, "on_each_pair's_order": {"agree": 0, "disagree": 0, "too_close_to_tell": 1}, "mean_difference": -5.75, "mean_absolute_difference_as_percent_of_the_mean_size": 6.8, "mean_absolute_difference_in_changes_between_members_as_percent_of_their_mean_size": null}, "LDA against r²SCAN+rVV10": {"on_each_member's_sign": {"agree": 2, "disagree": 0}, "on_each_pair's_order": {"agree": 0, "disagree": 0, "too_close_to_tell": 1}, "mean_difference": -0.25, "mean_absolute_difference_as_percent_of_the_mean_size": 0.3, "mean_absolute_difference_in_changes_between_members_as_percent_of_their_mean_size": null}, "HSE06 against r²SCAN+rVV10": {"on_each_member's_sign": {"agree": 2, "disagree": 0}, "on_each_pair's_order": {"agree": 0, "disagree": 0, "too_close_to_tell": 1}, "mean_difference": -5.45, "mean_absolute_difference_as_percent_of_the_mean_size": 6.5, "mean_absolute_difference_in_changes_between_members_as_percent_of_their_mean_size": null}}}, {"quantity": "the polarisation that reverses by the layered hexagonal structure, in μC/cm²", "methods_and_checks": ["DFT, from structures that the learned potential PET-MAD proposed. Each semilocal functional has its own relaxations, and any other method is a single point on those of r²SCAN+rVV10. The nearest checks against measurements follow, for r²SCAN+rVV10. The polarisation, against the remanent one of AlScN, AlBN, AlYN, AlGdN, GaScN and ZnMgO films: 7% off on 15 values (mark 10%); the changes are 37% off; 6 of 6 go the right way. This met our marks."], "members": [{"member": "Nb", "r²SCAN+rVV10": 122.9, "r²SCAN": 122.4, "PBEsol": 122.7, "LDA": 124.9}, {"member": "Ta", "r²SCAN+rVV10": 122.9, "r²SCAN": 122.5, "PBEsol": 122.7, "LDA": 125.0}], "agreement": {"margin": 0.3, "all methods": {"on_each_member's_sign": {"agree": 2, "disagree": 0}, "on_each_pair's_order": {"agree": 0, "disagree": 0, "too_close_to_tell": 1}}, "r²SCAN against r²SCAN+rVV10": {"on_each_member's_sign": {"agree": 2, "disagree": 0}, "on_each_pair's_order": {"agree": 0, "disagree": 0, "too_close_to_tell": 1}, "mean_difference": -0.45, "mean_absolute_difference_as_percent_of_the_mean_size": 0.4, "mean_absolute_difference_in_changes_between_members_as_percent_of_their_mean_size": null}, "PBEsol against r²SCAN+rVV10": {"on_each_member's_sign": {"agree": 2, "disagree": 0}, "on_each_pair's_order": {"agree": 0, "disagree": 0, "too_close_to_tell": 1}, "mean_difference": -0.2, "mean_absolute_difference_as_percent_of_the_mean_size": 0.2, "mean_absolute_difference_in_changes_between_members_as_percent_of_their_mean_size": null}, "LDA against r²SCAN+rVV10": {"on_each_member's_sign": {"agree": 2, "disagree": 0}, "on_each_pair's_order": {"agree": 0, "disagree": 0, "too_close_to_tell": 1}, "mean_difference": 2.05, "mean_absolute_difference_as_percent_of_the_mean_size": 1.7, "mean_absolute_difference_in_changes_between_members_as_percent_of_their_mean_size": null}}}]}